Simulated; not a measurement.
{"formula": "La3CuGeSe7", "space_group": "P6_3", "property": "formation and cohesive energy", "units": {"formation energy": "eV per atom", "cohesive energy": "eV per atom"}, "notes": ["The measured volume is a single paper's, mostly at room temperature, and other papers' can differ from it by 1 or 2%.", "These energies are for 0 K, without zero-point motion, and without spin–orbit coupling unless their method names it.", "The starting structure is a measured one from the Crystallography Open Database, with 24 atoms in the primitive cell.", "A method without structure_from relaxed the crystal itself. Its time sums all of its runs on this crystal, with any search of magnetic orders. A method with structure_from starts from that ground state, whose runs its time leaves out, and so does one with relaxed_again_from, which then relaxes the crystal by its own method. Runs on elements and free atoms, which many crystals share, are mostly left out too. Machines differ, so like runs' times can differ severalfold. K-points are counted before symmetry."], "calculated": {"the local density approximation": [{"method": "LDA", "program": "our DFT code", "notes": ["Its PAW files were made for PBE, and in tests two programs' LDA formation energies typically differed by 0.01 eV per atom, and by 0.02 in oxides."], "values": {"formation energy": -1.419}, "volume_above_measured_percent": -5.2, "vCPU_hours": 0.73, "longest_run": "Our DFT code, LDA single point (24 atoms, 36 k-points, spin-polarised): 2.1 min on 4 vCPUs (Intel Xeon)"}], "GGAs": [{"method": "AM05", "program": "VASP 6.6.1", "values": {"formation energy": -1.405}, "volume_above_measured_percent": -1.7}, {"method": "BLYP", "program": "our DFT code", "values": {"formation energy": -1.43}, "volume_above_measured_percent": 10.3, "vCPU_hours": 0.65, "longest_run": "Our DFT code, BLYP single point (24 atoms, 36 k-points, spin-polarised): 1.9 min on 4 vCPUs (Intel Xeon)"}, {"method": "PBE", "program": "VASP 6.6.1", "values": {"formation energy": -1.415}, "volume_above_measured_percent": 2.8}, {"method": "PBE", "program": "our DFT code", "values": {"formation energy": -1.416}, "volume_above_measured_percent": 2.8, "vCPU_hours": 0.57, "longest_run": "Our DFT code, PBE single point (24 atoms, 36 k-points, spin-polarised): 1.9 min on 4 vCPUs (Intel Xeon)"}, {"method": "PBEsol", "program": "our DFT code", "values": {"formation energy": -1.416}, "volume_above_measured_percent": -2.6, "vCPU_hours": 0.76, "longest_run": "Our DFT code, PBEsol single point (24 atoms, 36 k-points, spin-polarised): 1.9 min on 4 vCPUs (Intel Xeon)"}, {"method": "PBEsol", "program": "VASP 6.6.1", "values": {"formation energy": -1.414}, "volume_above_measured_percent": -2.6}, {"method": "revPBE", "program": "our DFT code", "values": {"formation energy": -1.367}, "volume_above_measured_percent": 5.6, "vCPU_hours": 0.7, "longest_run": "Our DFT code, revPBE single point (24 atoms, 36 k-points, spin-polarised): 2.2 min on 4 vCPUs (Intel Xeon)"}, {"method": "RPBE", "program": "our DFT code", "values": {"formation energy": -1.354}, "volume_above_measured_percent": 6.7, "vCPU_hours": 0.65, "longest_run": "Our DFT code, RPBE single point (24 atoms, 36 k-points, spin-polarised): 1.9 min on 4 vCPUs (Intel Xeon)"}], "GGAs with dispersion forces": [{"method": "BEEF-vdW", "program": "VASP 6.6.1", "values": {"formation energy": -1.431}, "volume_above_measured_percent": 4.6}, {"method": "optB86b-vdW", "program": "VASP 6.6.1", "values": {"formation energy": -1.448}, "volume_above_measured_percent": -0.3}, {"method": "optB88-vdW", "program": "VASP 6.6.1", "values": {"formation energy": -1.472}, "volume_above_measured_percent": 1.8}, {"method": "PBE+D3", "program": "our DFT code", "values": {"formation energy": -1.435}, "volume_above_measured_percent": -1.9, "vCPU_hours": 0.69, "longest_run": "Our DFT code, PBE+D3 single point (24 atoms, 36 k-points, spin-polarised): 1.9 min on 4 vCPUs (Intel Xeon)"}, {"method": "rev-vdW-DF2", "program": "VASP 6.6.1", "values": {"formation energy": -1.443}, "volume_above_measured_percent": -0.1}, {"method": "revPBE+D3", "program": "our DFT code", "values": {"formation energy": -1.441}, "volume_above_measured_percent": -3.5, "vCPU_hours": 0.59, "longest_run": "Our DFT code, revPBE+D3 single point (24 atoms, 36 k-points, spin-polarised): 2.2 min on 4 vCPUs (Intel Xeon)"}, {"method": "rVV10", "program": "VASP 6.6.1", "values": {"formation energy": -1.403}, "volume_above_measured_percent": 4.6}, {"method": "vdW-DF-cx", "program": "VASP 6.6.1", "values": {"formation energy": -1.439}, "volume_above_measured_percent": -1.9}, {"method": "vdW-DF2", "program": "VASP 6.6.1", "values": {"formation energy": -1.455}, "volume_above_measured_percent": 11.9}, {"method": "vdW-DF3-opt2", "program": "VASP 6.6.1", "values": {"formation energy": -1.441}, "volume_above_measured_percent": -0.6}], "meta-GGAs": [{"method": "LAK", "program": "VASP 6.6.1", "values": {"formation energy": -1.577}, "volume_above_measured_percent": 6.8, "notes_on_the_results": {"notes": ["Its formation energy is from double hcp La (space group P6_3/mmc, antiferromagnetic in LAK, unlike the real metal), fcc Cu (space group Fm-3m), Ge (space group Fd-3m) and trigonal Se (space group P3_121)."]}}, {"method": "MS2", "program": "VASP 6.6.1", "values": {"formation energy": -1.498}, "volume_above_measured_percent": 0.3}, {"method": "revTPSS", "program": "VASP 6.6.1", "notes": ["In our tests this functional took one or more elements, which it isn't run on, to energies that seem too low by over 0.1 eV per atom. A compound could do the same."], "values": {"formation energy": -1.486}, "volume_above_measured_percent": 0.3}, {"method": "r²SCAN", "program": "our DFT code", "values": {"formation energy": -1.639, "cohesive energy": 4.74}, "volume_above_measured_percent": 2.0, "vCPU_hours": 0.67, "longest_run": "Our DFT code, r²SCAN single point with band energies (24 atoms, 36 k-points, bands at 38 k-points): 65 s on 16 vCPUs (Intel Xeon)"}, {"method": "r²SCAN", "program": "VASP 6.6.1", "values": {"formation energy": -1.64, "cohesive energy": 4.75}, "volume_above_measured_percent": 2.2}, {"method": "r²SCAN", "program": "ABINIT 10.8.3", "values": {"formation energy": -1.63}, "volume_above_measured_percent": 2.2}, {"method": "r²SCAN+D3", "program": "our DFT code", "values": {"formation energy": -1.65}, "volume_above_measured_percent": 0.0, "vCPU_hours": 0.81, "longest_run": "Our DFT code, r²SCAN+D3 single point (24 atoms, 36 k-points, spin-polarised): 60 s on 16 vCPUs (Intel Xeon)"}, {"method": "r²SCAN+D4", "program": "our DFT code", "values": {"formation energy": -1.646}, "volume_above_measured_percent": 0.7, "vCPU_hours": 0.52, "longest_run": "Our DFT code, r²SCAN+D4 single point with band energies (24 atoms, 36 k-points, bands at 38 k-points): 34 s on 16 vCPUs (AMD EPYC)"}, {"method": "r²SCAN+rVV10", "program": "our DFT code", "values": {"formation energy": -1.645, "cohesive energy": 4.96}, "volume_above_measured_percent": 0.2, "vCPU_hours": 0.73, "longest_run": "Our DFT code, r²SCAN+rVV10 single point with band energies (24 atoms, 36 k-points, bands at 18 k-points): 3.0 min on 4 vCPUs (Intel Xeon Platinum 8259CL)"}, {"method": "SCAN", "program": "VASP 6.6.1", "values": {"formation energy": -1.597}, "volume_above_measured_percent": 1.1}], "hybrid functionals": [{"method": "B3LYP", "program": "our DFT code", "values": {"formation energy": -1.622}, "volume_above_measured_percent": 7.4, "vCPU_hours": 2.8, "longest_run": "Our DFT code, B3LYP relaxation (24 atoms, 12 k-points, 6 steps): 4.9 min on 16 vCPUs (Intel Xeon)"}, {"method": "HSE06", "program": "our DFT code", "values": {"formation energy": -1.618}, "volume_above_measured_percent": 1.4, "vCPU_hours": 2.0, "longest_run": "Our DFT code, HSE06 relaxation (24 atoms, 12 k-points, 5 steps): 2.5 min on 16 vCPUs (AMD EPYC)"}, {"method": "HSE06+D3", "program": "our DFT code", "values": {"formation energy": -1.667}, "volume_above_measured_percent": -4.4, "vCPU_hours": 2.2, "longest_run": "Our DFT code, r²SCAN+rVV10 single point (24 atoms, 96 k-points): 2.5 min on 4 vCPUs (Intel Xeon Platinum 8259CL)"}, {"method": "HSEsol", "program": "our DFT code", "values": {"formation energy": -1.637}, "volume_above_measured_percent": -2.0, "vCPU_hours": 7.8, "longest_run": "Our DFT code, HSEsol relaxation (24 atoms, 12 k-points, 7 steps): 15 min on 16 vCPUs (Intel Xeon 6975P-C)"}, {"method": "PBE0", "program": "our DFT code", "values": {"formation energy": -1.644}, "volume_above_measured_percent": 1.4, "vCPU_hours": 2.8, "longest_run": "Our DFT code, PBE0 single point with band energies (24 atoms, 36 k-points, bands at 5 k-points): 2.9 min on 32 vCPUs (AMD EPYC)"}, {"method": "r²SCAN0", "program": "our DFT code", "values": {"formation energy": -1.787}, "volume_above_measured_percent": 1.4, "vCPU_hours": 2.0, "longest_run": "Our DFT code, r²SCAN0 relaxation (24 atoms, 12 k-points, 5 steps): 1.7 min on 16 vCPUs (AMD EPYC)"}, {"method": "r²SCANh", "program": "our DFT code", "values": {"formation energy": -1.701}, "volume_above_measured_percent": 1.7, "vCPU_hours": 1.6, "longest_run": "Our DFT code, r²SCANh single point with band energies (24 atoms, 36 k-points, bands at 5 k-points): 81 s on 32 vCPUs (AMD EPYC)"}]}, "without_a_value": [{"methods": ["r²SCAN-L in VASP"], "why": "Our set-up doesn't run it."}, {"methods": ["OFR2 in VASP"], "why": "Our set-up doesn't run it."}]}